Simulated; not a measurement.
{"formula": "C7H4N3OTl", "space_group": "P-1", "property": "refractive index and optical absorption", "method": {"name": "r²SCAN+rVV10 by independent particles, moved to HSE06's gap, without excitons, local fields, phonons or spin–orbit coupling", "program": "dft", "known_error": "In our tests on 54 crystals with direct gaps over 1.2 eV, it missed the refractive index measured below the gap by 3% on average, while Abbe numbers were about a quarter too high, and absorption near the edge was often only half the measured."}, "notes": ["Local fields would lower the index and the absorption most for light polarised perpendicular to its layers. In our tests on four layered semiconductors, that index less the one within the layers was 0.2 to 0.6 too high, so a large birefringence may be half the real one, and a small one many times too small or of the wrong sign. If p, d or f levels of Tl form a band edge, spin–orbit coupling mixes them, which can brighten a weak or forbidden transition, though not one that parity forbids, and can shrink the spread between polarisations.", "The onsets share the error of HSE06's gap. In our tests on 150 semiconductors to which it gave 1 to 4 eV, HSE06 missed the measured gap by 0.3 eV on average, and was up to about 1 eV too narrow in ionic ones.", "Coordinates of k are in the reciprocal axes of the conventional cell.", "The remaining notes are on the crystal's structure and ground state.", "The gap in r²SCAN+rVV10 is typically 20 to 30% too narrow, by our tests."], "structure": {"cell": {"a": 3.644, "b": 9.449, "c": 11.804, "alpha": 68.33, "beta": 87.68, "gamma": 79.98}, "sites": [["Tl", "2i", 0.1456, 0.45, 0.3653], ["C", "2i", 0.0368, 0.0442, 0.2408], ["C", "2i", 0.0692, 0.1288, 0.1168], ["C", "2i", 0.09, 0.7163, 0.9311], ["C", "2i", 0.1662, 0.8786, 0.6892], ["C", "2i", 0.2133, 0.8824, 0.2957], ["C", "2i", 0.2795, 0.6497, 0.8542], ["C", "2i", 0.4129, 0.8084, 0.2206], ["O", "2i", 0.3614, 0.6593, 0.4528], ["N", "2i", 0.1952, 0.804, 0.4132], ["N", "2i", 0.3187, 0.7299, 0.7354], ["N", "2i", 0.4207, 0.2548, 0.8378], ["H", "2i", 0.062, 0.6499, 0.0269], ["H", "2i", 0.2025, 0.9392, 0.5926], ["H", "2i", 0.2224, 0.0754, 0.0581], ["H", "2i", 0.4031, 0.5279, 0.8871]], "relaxed_in": "r²SCAN+rVV10", "starting_structure": "a measured one from the Crystallography Open Database"}, "values": {"refractive_index_at_long_wavelengths": 1.99, "electronic_permittivity": 3.98, "refractive_index_at_589_nm": 2.11, "refractive_index_at_589_nm_by_polarisation": {"at 24° from a": 1.71, "at 34° from c": 2.13, "at 50° from b": 2.45}, "birefringence_at_long_wavelengths": 0.562, "birefringence_at_589_nm": 0.738, "abbe_number": 9.0, "onset_of_direct_absorption_at_1_per_μm_eV": 3.01, "onset_above_band_gap_eV": 0.11, "onset_of_direct_absorption_at_10_per_μm_eV": 3.33, "direct_absorption_at_589_nm_per_μm": 0, "efficiency_of_an_ideal_solar_cell_0.5_μm_thick_by_direct_absorption_percent": 4.5}, "ground_state": {"method": "r²SCAN+rVV10", "program": "dft", "energy_above_hull_meV_per_atom": 366, "magnetic_order": "none"}, "notes_on_the_results": {"notes": ["Every transition is moved up by 0.72 eV, which makes the least direct gap 2.95 eV, as in HSE06. The band gap in HSE06 is 2.90 eV, and without phonons nothing is absorbed between the two.", "The transition across r²SCAN+rVV10's least direct gap, at a point near k = (0.46, 0.14, 0.16), is weak: its Kane energy 2|p|²/m is 0.02 eV, as a mean over polarisations. The first transition at that point whose mean Kane energy is 1 eV or more lies 0.63 eV higher.", "Some polarisation reaches 1 per μm at 2.97 eV, and at 3.60 eV all of them do, a spread of 0.64 eV. The first polarisation lies at 55° from c and the last at 33° from c, 86° apart.", "Up to 10 eV, the mean ε₂, smoothed, has 6 peaks, of which the lowest in energy and the most prominent are 6.9 at 3.6 eV, 2.4 at 4.4 eV, 3.5 at 5.2 eV and 3.7 at 6.8 eV.", "Sunlight (AM1.5G) offers 2.5 mA/cm² above the band gap of 2.90 eV, of which a film 500 nm thick on a mirror, with no reflection at its front, absorbs 1.9 by direct transitions. With only the radiative loss of a perfect absorber with that gap, a film's efficiency would be 4.5%."]}, "run_times": {"this_property": ["HSE06 single point with band energies (32 atoms, 32 k-points, bands at 7 k-points): 51 s on 16 vCPUs (AMD EPYC).", "r²SCAN+rVV10 single point with independent-particle optics, 2 runs (32 atoms, 48 k-points): 23 s (1 k-point for the optics, 44 empty bands) and 5.7 min (85 empty bands) on 16 vCPUs (AMD EPYC).", "Together these used 1.8 vCPU-hours."]}}